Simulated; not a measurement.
{"formula": "MgGaO(BO3)", "space_group": "Pnma", "property": "elastic stiffness", "method": {"name": "r²SCAN, from the stresses under strains of about 1% with the atoms relaxed, at 0 K", "program": "dft", "known_error": "In our tests of r²SCAN on semiconductors and insulators without moments, the bulk modulus was typically 6% from the measured one (167 crystals), and the shear modulus 4%, mostly too high (57)."}, "notes": ["The constants are the independent ones, in Voigt's notation, with x along a and y in the plane of a and b.", "The first three moduli are a polycrystal's, as Hill's means of Reuss's and Voigt's bounds, and they give the sound speeds and the Debye temperature. The hydrostatic bulk modulus is a single crystal's, in the limit of zero pressure. The minimum conductivity is Cahill's estimate of what vibrations alone would carry in the same solid fully disordered, at high temperature, and isn't the crystal's.", "An elastically stable crystal can still have unstable vibrations.", "The remaining notes are on the crystal's structure and ground state.", "The gap in r²SCAN is typically 20 to 30% too narrow, by our tests."], "structure": {"cell": {"a": 9.219, "b": 3.061, "c": 9.305}, "sites": [["Mg", "4c", 0.1035, 0.25, 0.1851], ["Ga", "4c", 0.1155, 0.25, 0.5677], ["B", "4c", 0.1657, 0.25, 0.8703], ["O", "4c", 0.008, 0.25, 0.3849], ["O", "4c", 0.0214, 0.25, 0.8706], ["O", "4c", 0.244, 0.25, -0.0002], ["O", "4c", 0.2419, 0.25, 0.7401]], "relaxed_in": "r²SCAN", "starting_structure": "a calculated one from the Materials Project"}, "values": {"bulk_modulus_GPa": 164, "shear_modulus_GPa": 81.8, "young_modulus_GPa": 210, "poisson_ratio": 0.29, "elastically_stable": true, "elastic_constants_GPa": {"C11": 331, "C12": 77.3, "C13": 103, "C22": 256, "C23": 96.1, "C33": 352, "C44": 59.7, "C55": 110, "C66": 47.1}, "density_g_per_cm3": 4.27, "hydrostatic_bulk_modulus_GPa": 162, "bulk_modulus_bounds_GPa": [162, 166], "shear_modulus_bounds_GPa": [76.2, 87.5], "universal_anisotropy_index": 0.77, "bulk_over_shear_modulus": 2.0, "young_moduli_along_x_y_z_GPa": [290, 222, 298], "linear_compressibilities_along_x_y_z_per_TPa": [1.9, 2.76, 1.53], "longitudinal_sound_speed_km_per_s": 7.99, "transverse_sound_speed_km_per_s": 4.38, "mean_sound_speed_km_per_s": 4.88, "debye_temperature_K": 689, "minimum_lattice_thermal_conductivity_W_per_m_K": 2.1}, "ground_state": {"method": "r²SCAN", "program": "dft", "energy_above_hull_meV_per_atom": 0, "magnetic_order": "none"}, "run_times": {"this_property": ["r²SCAN relaxation in a fixed cell for the elastic constants, 2 runs (28 atoms, 84 k-points): 13 s (5 steps) and 27 s (6 steps) on 16 vCPUs.", "r²SCAN relaxation in a fixed cell for the elastic constants, 5 runs (28 atoms, 84 k-points): from 35 s (2 steps) to 70 s (5 steps) on 4 vCPUs (Intel Xeon), summing to 4.7 min.", "Together these used 29 vCPU-minutes."]}}